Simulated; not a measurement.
{"title": "The binding of Zr–Cl pairs in Cu", "host": {"structure": "face-centred cubic", "space_group": "Fm-3m (225)", "sites_in_the_supercell": 108, "its_shortest_side_Å": 10.7}, "method": "Plane-wave PAW DFT in VASP 6.6.1, at 0 K and with no zero-point energy, in one periodic supercell of the ideal crystal. The learned potential PET-MAD proposed starts, and r²SCAN relaxed them. PBEsol and RPBE are single points on those structures, scaled to each one's own volume, and might themselves prefer others. All three share r²SCAN's corrections for a denser k-mesh and for elastic images. Relaxations were at a fixed lattice, at 420 eV on a 2×2×2 shifted mesh. The pairs' began shaken, and any symmetry that they nearly ended with was then made exact. The guests' values are from final single points at 500 eV, on a 4×4×4 shifted mesh, with Gaussian smearing of 0.2 eV extrapolated to none. The denser mesh is 6×6×6 shifted, with r²SCAN's density held, so VASP warns of its stress and forces, which aren't used. The potential relaxed 16 placings of the pair, and r²SCAN 3 of those: the nearest few, and the potential's lowest. So a lower form, or a bound one further apart, can have been missed. Sites are compared without the correction for images, with a replaced atom going to the bulk. No run with a guest had spin.", "definitions": "A binding energy is the total energy of the two lone guests' cells, less that of the pair's cell and the perfect one, so it's positive where they attract. It's corrected for each cell's elastic energy with its periodic images, by point dipoles in an anisotropic continuum, from r²SCAN's stresses and stiffness in all three methods. Each guest is on the site that r²SCAN found lowest for it alone, of those listed as tried, and may shift in a pair. Only the lowest place of each sort is given, and another, such as a second kind of void, can lie within 0.03 eV. The host lacks only the atoms that the guests replace. No further vacancy, antisite or third guest takes part, and nothing precipitates, though any of those may lie far lower. Spins are collinear, with no spin–orbit coupling. A relaxation volume is that by which the free crystal would swell, and a moment is that in the atom's own sphere. A guest's neighbours are the host's atoms up to 0.35 Å beyond its nearest. A lone guest's offset of under 0.1 Å from its site may only be left from a shaken start.", "lab_check": "Pairs of two substitutional guests narrowly missed one of our marks against measurements. For five first-neighbour pairs of In in Cu and Ag, measured by perturbed angular correlation (tabulated by Baumvol et al., Phys. Rev. B 22, 5115), r²SCAN's mean error is 0.032 eV, or 29% of their mean binding, where the mark was 30%. But its mean error in their differences is 78% of the mean difference, where the mark was 70%. The sign is right in those five, and in five of six others of In in Ag (measured by Sternik and Królas). The sixth, In–Mn, attracts in the lab, while r²SCAN finds next to no binding. No other host, and no non-metal guest, was checked.", "known_errors": "The cell's size is probably the largest error. Going from 108 to 256 atoms moved r²SCAN's binding energy of the closest pair by 0.004 eV (2%) for Al–Al in Cu and 0.005 (10%) for Cu–Cu in Al, but by 0.08 (48%) for Ti–O in Al, whose greatest fell by 0.06 (60%). So one of under about 0.1 eV may be the cell's, even where the methods agree. Relaxing at the coarser settings can leave 0.02 eV, which is 20% of a weak binding of 0.1 eV. In five cases, denser meshes moved r²SCAN's by up to 0.024 eV (at most 14% of a case's largest), and the other two methods', with the shared correction, by up to 0.04 (at most 42%). In two, a higher cutoff with harder datasets moved them by up to 0.008 eV (5%). Those tests moved a lone guest's relaxation volume by up to 1.3 Å³ (20%). A harder search with the same potential, from another seed, found no lower pair in 6 of 6 cases. All these tests were in Al or Cu, but for one of the self-consistent mesh in Mo. Halving the smearing moves a binding energy by 0.005 eV on average (5% of a weak one), and by up to 0.025. No second code has repeated these values.", "host's_volume_per_atom_Å³": {"r²SCAN": 11.39, "PBEsol": 11.31, "RPBE": 12.41}, "lone_guests_in_r²SCAN": {"Zr": {"site": "in place of Cu", "neighbours_Å": "12 Cu at 2.63", "off_its_site_Å": 0.0, "Bader_charge": 1.51, "relaxation_volume_Å³": 11.6, "principal_elastic_dipoles_eV": [11.8, 11.8, 11.8]}, "Cl": {"site": "in place of Cu", "other_sites_tried_eV_above_it": {"between the sites": 2.42}, "neighbours_Å": "2 Cu at 2.59, 3 Cu at 2.60, 2 Cu at 2.62, 2 Cu at 2.63, 1 Cu at 2.64, 2 Cu at 2.65", "off_its_site_Å": 0.04, "Bader_charge": -0.61, "relaxation_volume_Å³": 8.8, "principal_elastic_dipoles_eV": [8.9, 9.0, 9.0]}}, "pairs": [{"distance_Å": 2.56, "binding_energy_eV": {"r²SCAN": 0.348, "PBEsol": 0.336, "RPBE": 0.306}, "of_which_the_corrections_eV": {"for_images": 0.047, "to_the_densest_mesh": -0.022}, "r²SCAN": {"their_sites'_distance_Å": 2.53, "shared_neighbours": 2, "change_in_relaxation_volume_Å³": 0.0, "host's_largest_move_Å": 0.25, "Zr": {"neighbours_Å": "2 Cu at 2.63, 2 Cu at 2.66, 2 Cu at 2.67, 4 Cu at 2.68, 1 Cu at 2.71", "off_its_site_Å": 0.16, "Bader_charge": 1.55}, "Cl": {"neighbours_Å": "1 Cu at 2.48, 2 Cu at 2.53, 1 Cu at 2.56, 2 Cu at 2.57, 1 Cu at 2.63, 2 Cu at 2.82", "off_its_site_Å": 0.19, "Bader_charge": -0.67}}}, {"distance_Å": 4.0, "binding_energy_eV": {"r²SCAN": -0.183, "PBEsol": -0.165, "RPBE": -0.126}, "of_which_the_corrections_eV": {"for_images": 0.042, "to_the_densest_mesh": -0.026}, "r²SCAN": {"their_sites'_distance_Å": 3.57, "shared_neighbours": 0, "host's_largest_move_Å": 0.13, "Zr": {"neighbours_Å": "4 Cu at 2.62, 4 Cu at 2.64, 4 Cu at 2.65", "off_its_site_Å": 0.05, "Bader_charge": 1.49}, "Cl": {"neighbours_Å": "4 Cu at 2.40, 4 Cu at 2.66", "off_its_site_Å": 0.38, "Bader_charge": -0.6}}}, {"distance_Å": 4.59, "binding_energy_eV": {"r²SCAN": 0.064, "PBEsol": 0.067, "RPBE": 0.081}, "of_which_the_corrections_eV": {"for_images": 0.047, "to_the_densest_mesh": -0.011}, "r²SCAN": {"their_sites'_distance_Å": 4.37, "shared_neighbours": 2, "host's_largest_move_Å": 0.12, "Zr": {"neighbours_Å": "5 Cu at 2.62, 4 Cu at 2.63, 3 Cu at 2.64", "off_its_site_Å": 0.02, "Bader_charge": 1.51}, "Cl": {"neighbours_Å": "2 Cu at 2.47, 2 Cu at 2.52, 1 Cu at 2.56, 2 Cu at 2.64, 1 Cu at 2.67, 2 Cu at 2.72, 2 Cu at 2.74", "off_its_site_Å": 0.2, "Bader_charge": -0.61}}}], "greatest_binding_energy_of_these_eV": {"r²SCAN": 0.348, "PBEsol": 0.336, "RPBE": 0.306}, "the_methods'_agreement": {"the_closest_form": "attracts in r²SCAN, PBEsol and RPBE", "each_method's_lowest_form": "attracts in r²SCAN, PBEsol and RPBE", "methods_that_prefer_another_form_than_r²SCAN's_by_over_0.02_eV": "none"}, "pairing_constant": {"about": "The number of pairs over the product of the lone guests' numbers, all three counted per host atom, in a dilute solution at equilibrium. It's summed over the listed forms that bind, each by its number of orientations, and has no vibrational or magnetic entropy, so it's good only to an order of magnitude at best. It's less sure where a lone guest rattles on its site, as F does in Cu, whose 24 orientations could as well count as one. The guests may not move fast enough to reach it.", "log10_at_100_°C": {"r²SCAN": 5.8, "PBEsol": 5.6, "RPBE": 5.2}, "log10_at_400_°C": {"r²SCAN": 3.7, "PBEsol": 3.6, "RPBE": 3.4}}, "atoms_near_r²SCAN's_lowest_pair_Å": "Zr 0.00 0.00 0.00; Cl 1.78 -1.84 0.00; Cu 3.56 -3.56 0.00; Cu 1.67 -3.53 1.88; Cu 1.67 -3.53 -1.88; Cu -0.18 -3.49 0.00; Cu 3.53 -1.67 1.87; Cu 3.53 -1.67 -1.87; Cu 1.74 1.96 0.00; Cu -1.97 -1.74 0.00; Cu 3.48 0.17 0.00; Cu 1.76 0.22 1.99; Cu 1.76 0.22 -1.99; Cu -0.22 -1.76 1.99; Cu -0.22 -1.76 -1.99; Cu -1.95 0.11 1.84; Cu -0.11 1.95 1.84; Cu -1.95 0.11 -1.84; Cu -0.11 1.95 -1.84; Cu -1.92 1.92 0.00", "run_times": ["a reference's energy against its size, by r²SCAN in VASP (1 atoms): 138 s on 32 vCPUs (AMD EPYC).", "a reference's energy against its size, by PBEsol in VASP (1 atoms): 50 s on 32 vCPUs (AMD EPYC).", "a reference's energy against its size, by RPBE in VASP (1 atoms): 55 s on 32 vCPUs (AMD EPYC).", "a relaxation by r²SCAN at the quick settings, in VASP, 10 runs (108 to 109 atoms): 539 to 5,697 s each on 32 vCPUs (AMD EPYC, Intel Xeon).", "the strained host, for its stiffness, by r²SCAN in VASP, 6 runs (1 atoms): 391 to 592 s each on 32 vCPUs (AMD EPYC).", "tests of the perfect cell for a distortion and a moment, by r²SCAN in VASP (108 atoms): 4,659 s on 32 vCPUs (AMD EPYC).", "a single point by r²SCAN at the final settings, and on a denser mesh with its density held, in VASP, 8 runs (108 to 109 atoms): 1,173 to 10,173 s each on 32 vCPUs (AMD EPYC, Intel Xeon).", "a search with the learned potential PET-MAD, 5 runs: 36 to 217 s each on 8 vCPUs (AMD EPYC, Intel Xeon).", "a single point by PBEsol at the final settings, in VASP, 6 runs (108 atoms): 366 to 2,146 s each on 32 vCPUs (AMD EPYC, Intel Xeon).", "a single point by RPBE at the final settings, in VASP, 6 runs (108 atoms): 449 to 2,351 s each on 32 vCPUs (AMD EPYC, Intel Xeon)."]}